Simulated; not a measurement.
{"formula": "NH4CH2NS2", "space_group": "Cc", "property": "electric field gradients and quadrupole couplings", "method": {"name": "r²SCAN+rVV10", "program": "dft", "known_error": "In our tests on 74 crystals, 83 quadrupole couplings of various elements lay typically 10% from the measured ones, and within 25% four times in five, though small ones can be far off."}, "notes": ["The gradients are for atoms at rest. Vzz is the tensor's principal value of largest size. A coupling is the size of eQVzz/h, for the isotope's tabulated quadrupole moment Q (Stone, IAEA, INDC(NDS)-0833, 2021). A site's number counts its element's sites in the structure's order.", "Our tests had no ²H, and no ¹⁴N in a molecule. Where water or a CH₃, NH₃ or NH₄ group turns, a measured coupling is an average, and can be far smaller.", "The remaining notes are on the crystal's structure and ground state.", "In a crystal of molecules, the gap in r²SCAN+rVV10 was typically 35 to 45% narrower than by G₀W₀ in our tests."], "caution": "Some of these results are doubtful; see the notes after them.", "structure": {"cell": {"a": 14.846, "b": 9.287, "c": 9.267, "beta": 130.15}, "sites": [["C", "4a", 0, 0.1968, 0], ["C", "4a", 0.085, 0.2559, 0.5474], ["H", "4a", 0.0195, 0.0547, 0.4414], ["H", "4a", 0.0766, 0.1746, 0.2774], ["H", "4a", 0.1713, 0.1577, 0.227], ["H", "4a", 0.1966, 0.4925, 0.0414], ["H", "4a", 0.1976, 0.4264, 0.8738], ["H", "4a", 0.2846, 0.0939, 0.951], ["H", "4a", 0.2933, 0.4444, 0.5151], ["H", "4a", 0.2908, -0.0123, 0.6211], ["H", "4a", 0.3127, 0.3912, 0.1056], ["H", "4a", 0.3792, 0.0405, 0.5791], ["H", "4a", 0.402, 0.1224, 0.1793], ["H", "4a", 0.4133, 0.3105, 0.8588], ["N", "4a", -0.0006, 0.1592, 0.4414], ["N", "4a", 0.0892, 0.1721, 0.1824], ["N", "4a", 0.2504, 0.4655, 0.0103], ["N", "4a", 0.339, 0.0474, 0.0837], ["S", "4a", 0.0263, 0.1884, 0.8455], ["S", "4a", 0.0496, 0.4323, 0.5385], ["S", "4a", 0.2283, 0.196, 0.6839], ["S", "4a", 0.3633, 0.27, 0.4301]], "relaxed_in": "r²SCAN+rVV10", "starting_structure": "a calculated one from the Materials Project"}, "values": {"sites": {"C1": {"Vzz_1e21_V_per_m2": 3.34, "asymmetry": 0.19}, "C2": {"Vzz_1e21_V_per_m2": 3.32, "asymmetry": 0.18}, "H1": {"Vzz_1e21_V_per_m2": 3.39, "asymmetry": 0.16, "isotope": "2H", "quadrupole_coupling_size_MHz": 0.234, "highest_NQR_line_MHz": 0.185}, "H2": {"Vzz_1e21_V_per_m2": 3.63, "asymmetry": 0.15, "isotope": "2H", "quadrupole_coupling_size_MHz": 0.251, "highest_NQR_line_MHz": 0.197}, "H3": {"Vzz_1e21_V_per_m2": 3.52, "asymmetry": 0.17, "isotope": "2H", "quadrupole_coupling_size_MHz": 0.243, "highest_NQR_line_MHz": 0.192}, "H4": {"Vzz_1e21_V_per_m2": 2.61, "asymmetry": 0.01, "isotope": "2H", "quadrupole_coupling_size_MHz": 0.18, "highest_NQR_line_MHz": 0.135}, "H5": {"Vzz_1e21_V_per_m2": 2.86, "asymmetry": 0.0, "isotope": "2H", "quadrupole_coupling_size_MHz": 0.198, "highest_NQR_line_MHz": 0.149}, "H6": {"Vzz_1e21_V_per_m2": 2.78, "asymmetry": 0.01, "isotope": "2H", "quadrupole_coupling_size_MHz": 0.192, "highest_NQR_line_MHz": 0.144}, "H7": {"Vzz_1e21_V_per_m2": 2.79, "asymmetry": 0.02, "isotope": "2H", "quadrupole_coupling_size_MHz": 0.193, "highest_NQR_line_MHz": 0.146}, "H8": {"Vzz_1e21_V_per_m2": 2.98, "asymmetry": 0.01, "isotope": "2H", "quadrupole_coupling_size_MHz": 0.206, "highest_NQR_line_MHz": 0.155}, "H9": {"Vzz_1e21_V_per_m2": 3.02, "asymmetry": 0.03, "isotope": "2H", "quadrupole_coupling_size_MHz": 0.208, "highest_NQR_line_MHz": 0.158}, "H10": {"Vzz_1e21_V_per_m2": 3.0, "asymmetry": 0.0, "isotope": "2H", "quadrupole_coupling_size_MHz": 0.207, "highest_NQR_line_MHz": 0.156}, "H11": {"Vzz_1e21_V_per_m2": 2.7, "asymmetry": 0.01, "isotope": "2H", "quadrupole_coupling_size_MHz": 0.187, "highest_NQR_line_MHz": 0.14}, "H12": {"Vzz_1e21_V_per_m2": 3.27, "asymmetry": 0.18, "isotope": "2H", "quadrupole_coupling_size_MHz": 0.226, "highest_NQR_line_MHz": 0.179}, "N1": {"Vzz_1e21_V_per_m2": -6.17, "asymmetry": 0.35, "Vzz_axis": "at 89° to the line to its nearest atom, an H", "isotope": "14N", "quadrupole_coupling_size_MHz": 3.05, "highest_NQR_line_MHz": 2.56}, "N2": {"Vzz_1e21_V_per_m2": -6.78, "asymmetry": 0.25, "Vzz_axis": "at 88° to the line to its nearest atom, an H", "isotope": "14N", "quadrupole_coupling_size_MHz": 3.35, "highest_NQR_line_MHz": 2.72}, "N3": {"Vzz_1e21_V_per_m2": -0.39, "asymmetry": 0.97, "Vzz_axis": "towards a neighbouring H", "isotope": "14N", "quadrupole_coupling_size_MHz": 0.19, "highest_NQR_line_MHz": 0.189}, "N4": {"Vzz_1e21_V_per_m2": 0.29, "asymmetry": 0.98, "isotope": "14N", "quadrupole_coupling_size_MHz": 0.143, "highest_NQR_line_MHz": 0.142}, "S1": {"Vzz_1e21_V_per_m2": 19.7, "asymmetry": 0.64, "isotope": "33S", "quadrupole_coupling_size_MHz": 33.1, "highest_NQR_line_MHz": 17.6}, "S2": {"Vzz_1e21_V_per_m2": 19.9, "asymmetry": 0.65, "isotope": "33S", "quadrupole_coupling_size_MHz": 33.3, "highest_NQR_line_MHz": 17.8}, "S3": {"Vzz_1e21_V_per_m2": 20.1, "asymmetry": 0.52, "isotope": "33S", "quadrupole_coupling_size_MHz": 33.7, "highest_NQR_line_MHz": 17.6}, "S4": {"Vzz_1e21_V_per_m2": 20.2, "asymmetry": 0.6, "isotope": "33S", "quadrupole_coupling_size_MHz": 33.9, "highest_NQR_line_MHz": 18.0}}}, "ground_state": {"method": "r²SCAN+rVV10", "program": "dft", "energy_above_hull_meV_per_atom": 35, "magnetic_order": "none"}, "notes_on_the_results": {"notes": ["By Löwdin's projections, N1's p orbital along the axis of Vzz holds 1.59 electrons, and the two across it 1.29 each on average; N2's p orbital along the axis of Vzz holds 1.61 electrons, and the two across it 1.28 each on average; N3's p orbital along the axis of Vzz holds 1.41 electrons, and the two across it 1.40 each on average. These counts move charge from anions to cations, so they compare only between sites with like neighbours, and to about 0.03 electron. In our tests such counts followed large changes of a gradient, but not always those of about 10%.", "Where the asymmetry is near 1, Vzz's sign and axis say little.", "The remaining notes are on the crystal's structure and ground state.", "Another structure of this formula, one from the Materials Project in space group Pca2_1, lies 8 meV per atom below the crystal."]}, "run_times": {"this_property": ["r²SCAN+rVV10 single point with electric field gradients (44 atoms, 96 k-points): 36 s on 16 vCPUs (Intel Xeon).", "r²SCAN+rVV10 single point (44 atoms, 96 k-points): 19 s on 16 vCPUs (AMD EPYC).", "Together these used 15 vCPU-minutes."]}}